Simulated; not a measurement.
{"film": "amorphous Ga–Zn oxide (Ga:Zn = 1:2)", "defect": "one added H", "method": "Plane-wave PAW DFT in VASP 6.6.1, with the potentials In_d, Ga_d_GW, Zn, O and H, at 450 eV, in a periodic amorphous cell of about 72 metal atoms, made self-consistent at the one k-point (¼, ¼, ¼). Each run begins with a rough one in PBEsol, which in a charged cell gives a BRMIX warning, as it starts from neutral atoms. Every run is a single point at a structure that r²SCAN relaxed in our DFT code, in a cell that a learned potential had quenched. A defect's structure is a minimum from a search about one site. It needn't be the lowest there, nor its charge the stable one. The cell has one defect for about 100 O, and a uniform background cancels any charge. Its O are matched to the perfect film's by the least movement, which also names any vacant site, and a distance from the defect is from the nearest of that site and its H. r²SCAN and LAK are meta-GGAs, and HSE06 is a screened hybrid. A hyperfine coupling, as ESR or ENDOR sees it, is between the cell's one unpaired electron and a nucleus, with the atoms at rest, scalar relativity and no spin–orbit coupling. It has an isotropic (Fermi contact) part and a dipolar one, and its principal values include both. The core's polarisation is included for O, and left out for the metals. The nuclear g-factors are 5.586 for ¹H, −0.758 for ¹⁷O, 1.231 for ¹¹⁵In, 1.344 for ⁶⁹Ga and 0.350 for ⁶⁷Zn, from PySCF's table. An atom's spin is that within its own sphere, so the atoms' spins add up to less than one, and H's small sphere holds only about 37% of a neutral H atom's. The spread is the share of the atoms over which the spin lies, by the participation ratio of their spins' sizes. The pattern's standard deviation is that in field of all the ESR lines together, resolved splittings included, from the couplings of all the cell's In, Ga and H, taken as those isotopes, over all directions, at a g of 2 and in a much greater field. It isn't one line's width, and where one nucleus gives most of it, ESR may see separate lines. In, Ga and Zn count as bonded to O within 2.65, 2.35 and 2.5 Å, and to H within 2.45, 2.2 and 2.25, and H to O within 1.3. Sites with no such form, which can be most of them, give no value. Two sites that lead to one form count once, and a quantity is over those that have it in all its methods.", "film's_making": "The film is modelled by 7 cubic, periodic and stoichiometric cells of 156 atoms, with no surface and no hydrogen of their own. A learned potential cooled each from a melt, at 30 K/ps from 1,900 to 700 K, at no pressure. Most compositions were cooled more slowly, but those like this one then tend to crystallise. 1 more of this film's cells was dropped for beginning to crystallise. r²SCAN relaxed the cells to zero pressure, though a cube keeps a shear stress of about 1 GPa, and aged them: it put a vacancy (neutral, and +2) or a proton at each O, or a hydride beside each metal atom, relaxed, undid that and relaxed again, and kept any form that was over 0.04 eV lower with no O–O or metal–metal bond. A wider search can still find lower ones. A sputtered or ALD film isn't made so, and its structure may differ.", "known_errors": "Such a form is almost never the stable one, and many sites have none. Of about 2,100, 99% lay over the mean of the two neighbouring charges in HSE06, and a neutral H atom by 1.7 to 3.2 eV. In eight small radicals in r²SCAN, each element's largest principal values were on average within 3% of those of PySCF with all electrons. In another, whose spin lies in a p orbital of O, r²SCAN's isotropic part there was 50% too large, and HSE06's 4%. At a Zn with spin in its d shell, the core's term that is left out can exceed the isotropic coupling. In six defects' cells in r²SCAN, four k-points moved the largest isotropic coupling by at most 3%, though in three the gap closed, so a larger cell, which wasn't tried, might not hold the electron so. LAK's and HSE06's values are at r²SCAN's structure, and would differ at their own. No second code has repeated a film.", "lab_check": "Against the largest principal values at ten nuclei, of interstitial Zn in ZnSe, H in CaF₂, muonium in MgO and the radicals ZnH, GaO and InO, HSE06's median miss was 5%, with eight within 30%, which passes our bars of 15% and three quarters. r²SCAN's was 5%, and LAK's 6%. But the only Ga and In among them, in GaO and InO, were 46 and 68% too small in HSE06, 30 and 44% in r²SCAN, and 10 and 12% in LAK. We found no measured coupling of a vacancy, or in a film.", "summary_of": "Hyperfine couplings", "density_g/cm³": 5.14, "cells": 6, "the standard deviation of the whole ESR pattern at charge 0 (with a neutral H atom or a hole on O), in mT": {"values": 8, "how_many_of_those_are_of_a_form_that": {"relaxes to another structure in HSE06": 4, "relaxes to another structure in HSE06, and ionises": 3}, "mean": {"r²SCAN": 12.5, "LAK": 12.4, "HSE06": 14.5}, "standard_deviation": {"r²SCAN": 4.2, "LAK": 4.3, "HSE06": 3.7}, "least": {"r²SCAN": 5.2, "LAK": 5.1, "HSE06": 7.7}}, "¹H's isotropic coupling at an H that isn't a hydroxyl's at charge 0 (with a neutral H atom or a hole on O), in MHz": {"values": 8, "how_many_of_those_are_of_a_form_that": {"relaxes to another structure in HSE06": 4, "relaxes to another structure in HSE06, and ionises": 3}, "mean": {"r²SCAN": 692, "LAK": 683, "HSE06": 803}, "standard_deviation": {"r²SCAN": 231, "LAK": 234, "HSE06": 200}, "least": {"r²SCAN": 284, "LAK": 275, "HSE06": 425}}, "⁶⁷Zn's isotropic coupling at the metal with the most spin at charge 0 (with a neutral H atom or a hole on O), in MHz": {"values": 8, "how_many_of_those_are_of_a_form_that": {"relaxes to another structure in HSE06": 4, "relaxes to another structure in HSE06, and ionises": 3}, "mean": {"r²SCAN": -33, "LAK": -34, "HSE06": -38}, "standard_deviation": {"r²SCAN": 26, "LAK": 26, "HSE06": 32}, "least": {"r²SCAN": -53, "LAK": -54, "HSE06": -65}, "most": {"r²SCAN": 28, "LAK": 27, "HSE06": 34}}}